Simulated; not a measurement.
{"formula": "Ag(NO3)2", "space_group": "C2/c", "property": "refractive index and optical absorption", "method": {"name": "r²SCAN+rVV10 by independent particles, moved to HSE06's gap, without excitons, local fields, phonons or spin–orbit coupling", "program": "dft", "known_error": "We have no test on magnets, and in our tests on 54 other crystals with direct gaps over 1.2 eV, it missed the refractive index measured below the gap by 3% on average."}, "notes": ["The onsets share the error of HSE06's gap. We have no test on such magnets, and in our tests on 44 magnetic insulators of 3d metals HSE06 missed the measured gap by 0.7 eV on average.", "The remaining notes are on the crystal's structure and ground state.", "A non-collinear magnetic order, of which none was calculated, may be lower.", "Without a U, the gap in r²SCAN+rVV10 of a compound with moments on an open d shell can be several times too narrow.", "r²SCAN+rVV10 can choose the wrong magnetic order, or give one to a crystal that really has none."], "caution": "Some of these results are doubtful; see the notes after them.", "values": {"refractive_index_at_long_wavelengths": 2.54, "electronic_permittivity": 6.43, "refractive_index_at_589_nm": 1.4, "refractive_index_at_589_nm_by_polarisation": {"along b": 1.65, "at 6° from a": 1.38, "nearly perpendicular to the ab plane": 1.31}, "birefringence_at_long_wavelengths": 0.914, "birefringence_at_589_nm": 0.342, "abbe_number": null, "onset_of_direct_absorption_at_1_per_μm_eV": 1.54, "onset_above_band_gap_eV": 0.0, "onset_of_direct_absorption_at_10_per_μm_eV": 1.75, "direct_absorption_at_589_nm_per_μm": 64, "efficiency_of_an_ideal_solar_cell_0.5_μm_thick_by_direct_absorption_percent": 31.5}, "structure": {"cell": {"a": 8.279, "b": 9.443, "c": 7.256, "beta": 120.66}, "sites": [["Ag", "4e", 0, 0.0916, 0.25], ["N", "8f", 0.2396, 0.3442, 0.2069], ["O", "8f", 0.1246, 0.0755, 0.6604], ["O", "8f", 0.1449, 0.3715, 0.0185], ["O", "8f", 0.2212, 0.237, 0.2975]], "relaxed_in": "r²SCAN+rVV10", "starting_structure": "a calculated one from the Alexandria database"}, "ground_state": {"method": "r²SCAN+rVV10", "program": "dft", "energy_above_hull_meV_per_atom": 52, "magnetic_order": "antiferromagnetic"}, "notes_on_the_results": {"notes": ["Every transition is moved up by 1.26 eV, which makes the least direct gap 1.54 eV, as in HSE06. That is also its band gap.", "The transition across r²SCAN+rVV10's least direct gap is weak: its Kane energy 2|p|²/m is 0.10 eV, as a mean over polarisations. No transition at that point up to 3.0 eV higher has a mean Kane energy of 1 eV.", "Some polarisation reaches 1 per μm at 1.54 eV, and at 1.67 eV all of them do, a spread of 0.13 eV. The first polarisation lies along c and the last nearly perpendicular to the bc plane, 80° apart.", "Up to 9 eV, the mean ε₂, smoothed, has peaks of 24 at 1.9 eV, 1.1 at 3.7 eV, 0.90 at 4.6 eV and 6.3 at 7.0 eV.", "Light of 589 nm lies above the direct gap, so the index there is the real part of a complex one, which we haven't tested and which can change fast with the wavelength. The mean index doesn't rise from 656 nm to 486, where it is 5.47 and 0.77, so it has no Abbe number.", "Sunlight (AM1.5G) offers 27.7 mA/cm² above the band gap of 1.54 eV, of which a film 500 nm thick on a mirror, with no reflection at its front, absorbs 27.6. With only the radiative loss of a perfect absorber with that gap, a film's efficiency would be 31.5%. That is as uncertain as the absorption near the edge.", "The shift exceeds the gap that it corrects, so the strength of the absorption near the edge is uncertain. Where that absorption is strong, the index is uncertain too, even at long wavelengths. In a magnet one shift for all transitions is crude, and those within an ion's own shell, which colour many such crystals, are missing. Local fields, which are strong in a molecule or a molecular ion, would lower the index most along its bonds, and can halve the birefringence.", "The remaining notes are on the crystal's structure and ground state.", "The crystal's strongest bonds, judged by their lengths, formed layers before its relaxation, and now form a three-dimensional network.", "The crystal lies 52 meV per atom above another structure of this formula, one built by analogy with a form of PdN₂O₆, in space group P2_1/c."]}, "run_times": {"this_property": ["HSE06 single point with band energies (36 atoms, 20 k-points, bands at 6 k-points, spin-polarised): 96 s on 16 vCPUs (AMD EPYC).", "r²SCAN+rVV10 single point with independent-particle optics, 2 runs (36 atoms, 90 k-points, spin-polarised): 60 s (1 k-point for the optics, 42 empty bands) and 34 min (106 empty bands) on 16 vCPUs (AMD EPYC).", "Together these used 9.7 vCPU-hours."]}}